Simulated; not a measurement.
{"formula": "KSi2P3", "space_group": "C2/c", "property": "point defect", "of": {"defect": "interstitial K"}, "method": {"name": "DD-RSH-CAM supercell at one k-point, with the atoms held where r²SCAN left them after a search in PBEsol, and corrected for its size", "program": "VASP 6.6.1, with our DFT code for the band gap and the permittivities, and pydefect 0.10.1 for the correction", "known_error": "This sort of defect wasn't checked systematically, but donors' levels deeper than 0.1 eV were 0.4 eV from measured ones on average, and anion vacancies' 0.2 eV."}, "notes": ["Charges from +1 to −1 were calculated, in a supercell of 96 atoms whose images lie 10.2 Å apart. There, at one mean-value k-point, away from Γ, VASP relaxed seven defect structures with PBEsol, and then, with r²SCAN, the best at each charge that the defect held. A relaxation stops, often at its first step in the second functional, once it is predicted to gain under 4 meV more in the first or 8 meV in the second, and that gain is counted. One that runs out of steps may have up to 50 meV left. The size correction (after Kumagai and Oba) uses a static permittivity of 8.9 to 11.3 by axis.", "Only its likeliest places were calculated, so a lower one may have been missed. Only the nearest neighbours are listed, so longer bonds may be left out.", "A shallow level's depth isn't the hybrid's own, since the model takes its mass and permittivity from the study in r²SCAN.", "The remaining notes are on the crystal's structure and ground state.", "The gap in r²SCAN is typically 20 to 30% too narrow, by our tests."], "caution": "Some of these results are doubtful; see the notes after them.", "structure": {"cell": {"a": 10.17, "b": 10.169, "c": 21.15, "beta": 96.91}, "sites": [["K", "8f", 0.0791, 0.1877, 0.0678], ["K", "8f", 0.1703, 0.4371, 0.432], ["Si", "4e", 0, 0.0605, 0.25], ["Si", "4e", 0, 0.5643, 0.25], ["Si", "8f", 0.0311, 0.1876, 0.874], ["Si", "8f", 0.2191, 0.4376, 0.6265], ["Si", "8f", 0.2481, 0.1876, 0.75], ["P", "8f", 0.0786, 0.3129, 0.5637], ["P", "8f", 0.1019, 0.4306, 0.185], ["P", "8f", 0.1155, 0.0554, 0.6838], ["P", "8f", 0.1345, 0.1942, 0.3151], ["P", "8f", 0.1487, 0.3197, 0.8162], ["P", "8f", 0.1719, 0.0624, 0.9364]], "relaxed_in": "r²SCAN", "starting_structure": "a measured one from the Crystallography Open Database"}, "values": {"host_band_gap_eV": 1.9, "stable_charges": [1, 0], "transition_levels": [{"charges": "+1/0", "above_valence_band_eV": 1.86, "below_conduction_band_eV": 0.04, "kind": "shallow donor"}]}, "ground_state": {"method": "r²SCAN", "program": "our DFT code", "energy_above_hull_meV_per_atom": 0, "magnetic_order": "none"}, "notes_on_the_results": {"notes": ["VASP then ran DD-RSH-CAM on two of the defect's structures and on the perfect cell, with the atoms held. Those are the states that were stable in r²SCAN or might become so, and the hybrid hasn't tested any other charge. The valence-band top is the perfect cell's highest level, moved by r²SCAN's step from its k-point to the true top, and the gap of 1.9 eV is DD-RSH-CAM's by our DFT code. DD-RSH-CAM's share of exact exchange falls from 100% at short range to 14% at long range, which is the inverse of the crystal's electronic permittivity, and is half way between at 0.4 Å.", "As the Fermi level rises through the gap, the defect's charge goes from +1 to 0. (+1/0) is shallow: no deeper state of its electron was found, and a hydrogen-like model with a calculated band mass of 0.34 free-electron masses binds it by roughly 0.043 eV. No negative state was found to be stable in the gap.", "Counting from the valence-band top, the study from r²SCAN's energies, in HSE06's gap of 1.7 eV, has (+1/0) shallow, about 0.043 eV from the conduction-band bottom by a hydrogen-like model.", "At a charge of +1, it has 4 P at 2.90 to 3.26 Å, 1 Si at 3.08 Å and 3 K at 3.12 to 3.23 Å.", "In DD-RSH-CAM some of the charge is in a band at a charge of 0, so that state is left out.", "These further numbers aren't settled. A state at a charge of 0 isn't counted, since some of the charge is in a band. If it is counted, then by DD-RSH-CAM's own states, at +1 and 0, (+1/0) lies 0.10 eV inside the conduction band. The energy of so spread an electron depends on the cell. At its one k-point, the perfect crystal's lowest empty level lies 0.52 eV above the conduction-band bottom, and the electron gains up to 0.20 eV by exchange with itself."]}, "run_times": {"this_property": ["Our DFT code, r²SCAN DFPT permittivity and Born charges with their ground state (48 atoms, 24 k-points, further k-points of its own for the field's response): 2.4 min on 16 vCPUs (AMD EPYC).", "Our DFT code, RPA@r²SCAN dielectric matrix at one q-point with its ground state (48 atoms, 2 k-points, 4,529 empty bands, 100 eV screening cutoff): 10 min on 16 vCPUs (AMD EPYC).", "Our DFT code, DD-RSH-CAM single point (48 atoms, 9 k-points): 2.7 min on 32 vCPUs (AMD EPYC).", "Our DFT code, DD-RSH-CAM's screened stand-in single point with band energies (48 atoms, 9 k-points, bands at 1 k-point): 3.4 min on 32 vCPUs (Intel Xeon).", "Our DFT code, r²SCAN single point (48 atoms, 15 k-points): 9 s on 16 vCPUs (AMD EPYC).", "Our DFT code, HSE06 single point with band energies (48 atoms, 9 k-points, bands at 1 k-point): 3.2 min on 32 vCPUs (Intel Xeon).", "Our DFT code, r²SCAN single point with band energies (48 atoms, 18 k-points, bands at 4 k-points): 28 s on 4 vCPUs (Intel Xeon 6975P-C).", "Our DFT code, r²SCAN DFPT Γ-point phonons, permittivity and Born charges with their ground state (48 atoms, 24 k-points, further k-points of its own for the field's response): 5.1 min on 16 vCPUs (AMD EPYC).", "pydefect, finite-size charge corrections, 8 runs: 2 to 3 s each on 4 vCPUs, summing to 18 s.", "Its runs, timed or not, include those on the perfect crystal, and the semilocal search for the defect's structures."]}}